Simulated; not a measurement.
{"formula": "GdCo2CmO6", "space_group": "Pmc2_1", "property": "altermagnetism and spin splitting", "method": {"name": "r²SCAN+U (U = 2.3 eV on Co)", "program": "dft", "known_error": "Its classing of a given order agreed with a second analysis for all 137 antiferromagnets in our tests, so it is as sure as the calculated order and structure."}, "notes": ["The values leave out spin–orbit coupling.", "The remaining notes are on the crystal's structure and ground state.", "Nearly all the compounds of Cm from which the hull is built are copies of like elements' compounds, so a missing competing phase is likelier than usual.", "In our tests on oxides, the gap in r²SCAN with a U missed measured ones by 0.5 eV on average, and was about as often too wide as too narrow.", "With spin–orbit coupling a gap in r²SCAN+U is usually too narrow, so it needn't be nearer the real one than the gap without.", "r²SCAN+U can choose the wrong magnetic order, or give one to a crystal that really has none."], "values": {"is_altermagnet": false, "largest_spin_moment_within_a_sphere_μB": 6.86}, "structure": {"cell": {"a": 7.508, "b": 5.288, "c": 5.409}, "sites": [["Gd", "2a", 0, 0.2373, 0], ["Co", "4c", 0.2475, 0.2503, 0.4457], ["Cm", "2b", 0.5, 0.2619, 0.895], ["O", "2a", 0, 0.3371, 0.4243], ["O", "2b", 0.5, 0.1703, 0.4613], ["O", "4c", 0.202, 0.0433, 0.7362], ["O", "4c", 0.2903, 0.4557, 0.1545]], "relaxed_in": "r²SCAN+U (U = 2.3 eV on Co)", "starting_structure": "a guess, made by putting other elements into another crystal's structure, with its cell estimated from like compounds, by learned potentials and a fit to DFT's volumes"}, "ground_state": {"method": "r²SCAN+U", "program": "dft", "energy_above_hull_meV_per_atom": 21, "magnetic_order": "antiferromagnetic"}, "notes_on_the_results": {"notes": ["In the calculated order, Cm spins are opposed in all of the Cm–Cm pairs at 3.70 Å and in all at 3.87 Å. In the calculated order, Gd spins are opposed in all of the Gd–Gd pairs at 3.69 Å and in all at 3.88 Å. The real crystal's pattern can be another.", "It isn't an altermagnet, since no symmetry takes one spin's atoms to the other's, though its moments cancel. None of the orders that were searched is one."]}}